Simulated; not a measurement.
{"formula": "MnAuBr6", "space_group": "C2/m", "property": "effective masses", "method": {"name": "r²SCAN+U+rVV10 without spin–orbit coupling or phonons, as the bare bands' conductivity masses, averaged over each edge's carriers at 300 K", "program": "The DFT code and BoltzTraP2 26.3.1", "known_error": "We have no test on magnets, whose masses depend strongly on the functional and the U."}, "notes": ["A carrier's mass is the harmonic mean over directions.", "The distance to the next band is the least at one k-point, among the states within 0.1 eV of the edge.", "The masses are averaged over magnetic domains.", "Spin–orbit coupling on its heavy atoms can change the masses markedly.", "The moments are held in their order, which a real crystal may have lost at 300 K. Another order, even of nearly the same energy, can halve or double a heavy mass.", "These masses can depend strongly on the U, and with the same U two codes differed by a quarter in one of our tests. Real carriers in such a crystal may hop as small polarons, which are left out.", "The remaining notes are on the crystal's structure and ground state.", "In our tests on five chlorides and bromides, the gap in r²SCAN with a U was up to 1.5 eV too narrow.", "r²SCAN+U+rVV10 can choose the wrong magnetic order, or give one to a crystal that really has none."], "caution": "Some of these results are doubtful; see the notes after them.", "values": {"electron_mass_mₑ": 1.9, "electron_masses_by_direction_mₑ": {"at 20° from a": 1.1, "at 20° from the normal to the ab plane": 2.8, "along b": 3.4}, "electron_density_of_states_mass_mₑ": 2.4, "effective_density_of_conduction_states_at_300_K_per_cm3": 9.4e+19, "distance_to_the_next_conduction_band_of_its_spin_eV": 0.67, "hole_mass_mₑ": 2.9, "hole_masses_by_direction_mₑ": {"at 5° from [101]": 2.1, "along b": 2.9, "at 13° from [10−1]": 4.6}, "hole_density_of_states_mass_mₑ": 3.7, "effective_density_of_valence_states_at_300_K_per_cm3": 1.8e+20, "distance_to_the_next_valence_band_of_its_spin_eV": 0.04}, "structure": {"cell": {"a": 8.202, "b": 8.302, "c": 7.197, "beta": 101.52}, "sites": [["Mn", "2a", 0, 0, 0], ["Au", "2c", 0, 0, 0.5], ["Br", "4i", 0.2878, 0, 0.9671], ["Br", "8j", 0.0754, 0.2085, 0.289]], "relaxed_in": "r²SCAN+U+rVV10 (U = 1.7 eV on Mn)", "starting_structure": "a calculated one from the Alexandria database"}, "ground_state": {"method": "r²SCAN+U+rVV10", "program": "dft", "energy_above_hull_meV_per_atom": 68, "magnetic_order": "antiferromagnetic"}, "notes_on_the_results": {"notes": ["The gap of these bands, 0.53 eV, is well under HSE06's, 1.24, so their edges may be other states than the real ones, or have other shapes.", "The real crystal may be a metal, without these band edges.", "The magnetic cell is twice as large as the crystal's primitive cell. That folds the bands, so the next band can be the same one, brought from another wavevector."]}, "run_times": {"this_property": ["r²SCAN+U+rVV10 single point with band energies, 6 runs (16 atoms, 96 k-points, spin-polarised): from 29 s (bands at 2 k-points) to 3.6 min (bands at 276 k-points) on 16 vCPUs (Intel Xeon), summing to 12 min.", "BoltzTraP2, band interpolation and Boltzmann transport (16 atoms, 18 bands, 570 irreducible k-points): 12 s on 4 vCPUs (AMD EPYC).", "Together these used 3.1 vCPU-hours."]}}